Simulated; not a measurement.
{"formula": "NpGa2", "space_group": "P6/mmm", "property": "surface energy and work function", "of": {"face": "(0 0 0 1)", "terminations": ["Np, with 2 Ga at 2.08 Å beneath it as cut", "2 Ga, with Np at 2.09 Å beneath it as cut"]}, "method": {"name": "r²SCAN on a slab", "program": "dft", "known_error": "In our r²SCAN tests on four faces of Fe and Ni, work functions were 0.25 to 1.0 eV too low, and Fe's mean surface energy matched measurement; other magnets' are untested."}, "notes": ["The slab was started in the crystal's magnetic order, and no other was tried at the face.", "Its f electrons can settle in other orbitals than the crystal's, which isn't checked directly. In our tests that moved a metal's surface energy by about 0.1 J/m², and made an oxide's far too high.", "The surface stress is rough: in our test on one face of a metal, it went from 0.8 to 1.9 N/m with the mesh and the thickness.", "The moments are sizes, for each element's outermost atoms, however deep those lie. Each is within a sphere whose radius is about 0.4 of its atom's shortest bond, so a change in that bond at the face changes the value by that alone.", "The cut breaks 38.4 Np–Ga (3.22 Å) bonds per nm², for the two new faces together.", "The slab's two sides differ, so its energy and stress are their means, and any pair of numbers is in the order of the terminations.", "The slab is bare and stoichiometric. A learned potential (PET-OMat) chose its cut and starting positions, from which r²SCAN relaxed it, with its middle held. A reconstruction may have been missed, and no other thickness was tried.", "The values leave out spin–orbit coupling.", "The remaining notes are on the crystal's structure and ground state.", "A partly filled 5f shell has several states in r²SCAN, and a calculation can end in one that is up to 0.1 eV per atom above the lowest, with another gap and another ranking of the magnetic orders. In our tests, r²SCAN's volumes for metals with moments on uranium, plutonium or americium ran from 6% too small to 15% too large.", "The ground state's moments on neptunium are the spins alone, without the orbital moments that spin–orbit coupling brings. The real moments on neptunium, and their order, may be quite different, and in many such metals they vanish.", "DFT can miss strong correlation in the 5f bands of neptunium, so the real states at the Fermi level may be quite different.", "r²SCAN can give a metal moments that are too large, or that the real one lacks, and can choose the wrong order."], "caution": "Some of these results are doubtful; see the notes after them.", "values": {"mean_surface_energy_J_per_m2": 1.63, "work_function_eV": [3.22, 4.2], "mean_tensile_surface_stress_averaged_over_directions_N_per_m": -0.8, "outer_atoms_move_out_from_slab_middle_A": [{"Np": -0.06}, {"Ga": -0.39}], "moment_within_spheres_of_topmost_atoms_μB": [{"Np": 4.04}, {"Np": 3.69}], "their_moment_within_spheres_in_the_crystal_μB": [{"Np": 3.86}, {"Np": 3.86}]}, "structure": {"cell": {"a": 4.249, "c": 4.171}, "sites": [["Np", "1a", 0, 0, 0], ["Ga", "2d", "1/3", "2/3", 0.5]], "relaxed_in": "r²SCAN", "starting_structure": "a measured one from the Crystallography Open Database", "slab": {"atoms": 18, "thickness_A": 12.5, "surface_cell": {"a": 4.25, "b": 7.36, "gamma": 90.0}}}, "ground_state": {"method": "r²SCAN", "program": "dft", "energy_above_hull_meV_per_atom": 0, "magnetic_order": "antiferromagnetic", "kind_of_order_is_decided_in_this_method": false}, "notes_on_the_results": {"notes": ["The final run lies 0.05 J/m² below the end of the relaxation, so it may be in another state of its spins or orbitals, in which the atoms weren't relaxed.", "The crystal itself has a stress across the face that comes to 0.8 N/m, so the surface stress may be off by about as much.", "The remaining notes are on the crystal's structure and ground state.", "Relaxing the crystal in its magnetic order failed or led to another order, so its structure is not its own minimum.", "Its orders lie further apart than couplings of spins could put them, mostly by their fillings of the 5f orbitals, so the order is in doubt."]}, "run_times": {"this_property": ["The learned potential PET-OMat, first guess at the structure, which DFT may not use (6 atoms): 11 s on 4 vCPUs (AMD EPYC).", "The learned potential PET-OMat, screening and relaxations of candidate slabs, 3 runs (at most 96 atoms): from 47 s (1 face) to 4.5 min (12 faces) on 16 vCPUs, summing to 6.2 min.", "r²SCAN relaxation in a fixed cell, 3 runs (spin-polarised, cell with vacuum): from 6.7 min (18 atoms, 49 k-points, 5 steps) to 13 min (12 atoms, 81 k-points, 6 steps) on 16 vCPUs (AMD EPYC), summing to 29 min.", "r²SCAN single point, 5 runs (spin-polarised): from 1.9 min (6 atoms, 1,800 k-points) to 15 min (12 atoms, 169 k-points, cell with vacuum) on 16 vCPUs, summing to 35 min.", "r²SCAN single point (18 atoms, 100 k-points, spin-polarised, cell with vacuum): 9.8 min on 32 vCPUs (AMD EPYC).", "Together these used 24 vCPU-hours.", "These runs were for 3 cuts of its faces together."]}}